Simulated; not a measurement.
{"material": "amorphous SiO₂/largely crystalline HfO₂ with an oxide layer of 50% La and 50% Pr", "family": "dipole layers between amorphous silica and largely crystalline hafnia", "design": {"dopant": "Pr", "codopant": "La", "share": 50}, "added_cations_1e14_per_cm2": {"La": 3.63, "Pr": 3.63}, "method": "Learned potentials made this structure. NEP89 quenched the two films, and PET-MAD relaxed them, and then, with every mass set to 25 u, melted the middle of the stack at 5000 K, held it at 3200 K for 4.5 ps, cooled it to 1400 K in 9 ps and then to 100 K, and relaxed it. r²SCAN in our DFT code at 500 eV (PAW, Γ point, dipole correction) then relaxed it for up to 12 steps, towards 0.12 eV/Å. Atoms tagged 0 stayed where the potentials put them, and those tagged 2 moved as one body. The undoped stacks' and crystalline oxides' values were calculated beforehand in our DFT code, with the same PAW files. A threshold shift is the vacuum step of a blank, which is the same stack with a layer of HfO₂, less this stack's. The learned potential is poor for open 4f shells, so it melted La in place of Pr, and only the DFT relaxation tells the two apart. There Pr is trivalent, with its 4f electrons held in the core, so their levels are left out of the gap.", "check_against_measurements": "This method missed its check: for six elements, differences between mean shifts were 0.32 V off, where 0.25 was allowed and predicting no change gives 0.44. That supports a large change's direction, and not its size. The other quantities are unchecked. No measured shift was compared for Pr.", "limits": "There is no silicon channel, gate metal or fixed charge, and the layer was put at the interface by hand. The potentials have no explicit long-range electrostatics. PET-MAD's energies favour large dipoles more than r²SCAN's do, so it probably exaggerates differences between layers. The slab's free faces can set its gap. The melt's height is fixed by an assumed volume for each oxide, which the added thickness mostly repeats.", "note": "This is one small glass. Its step scatters from glass to glass by 0.6 to 1.2 V, depending on the layer, so only the mean of many is a prediction. A state's shares are as our DFT code divides it among the atoms, and another division would give other shares.", "caution": "Some of these results are doubtful; see the notes after them.", "zero_of_the_shifts": "The blank only adds HfO₂ to HfO₂, which should shift nothing, yet its vacuum step lies 0.26 ± 0.05 V from that of the stack with no layer, for an unknown cause. So the zero of these shifts is unsure by about that much, and those from the blank were mostly more negative than the measured ones.", "threshold_shift_of_all_cells_V": {"mean": -0.665, "standard_error": 0.074, "cells": 126, "mean_from_the_stack_with_no_layer": -0.4}, "r2SCAN": {"vacuum_step_hafnia_less_silica_eV": -1.008, "slab_gap_eV": 4.373, "highest_filled_state_shares": {"Si": 0.0, "O": 0.95, "Hf": 0.05, "La": 0.0, "Pr": 0.0}, "lowest_empty_state_shares": {"Si": 0.01, "O": 0.49, "Hf": 0.24, "La": 0.09, "Pr": 0.17}, "threshold_shift_V": -0.397, "largest_force_left_eV_per_angstrom": 0.092, "dopants": {"La": {"effective_coordination_number": 4.88, "oxygen_bond_angstrom": 2.403, "share_of_its_oxygens_on_Si": 0.56, "share_of_its_oxygens_on_Hf": 0.25}, "Pr": {"effective_coordination_number": 5.55, "oxygen_bond_angstrom": 2.413, "share_of_its_oxygens_on_Si": 0.38, "share_of_its_oxygens_on_Hf": 0.52}}, "Si_O_Si_bridges": 42, "oxygens_on_one_Si": 12, "O_O_bonds": 0}, "structure_from_the_learned_potentials": {"cell_angstrom": [10.5, 10.5, 29.0], "elements": "Si O Si O O Si Si O Si O O O O Si O Si O O O O Si O Si O O Si Si Si O O O O Si O O Si O O O Si O O O Si O Si O O O O O O O Si Si O O O O O O O Si Si Si O Si O O Si O O O Hf O O O Hf Hf O Hf O O O O O O O O O O Hf O O O Hf O O O Hf O O O O O Hf O O O Hf O Hf O Hf Hf O Hf O O O O O Hf Hf O Hf Hf O O O Hf O Hf Hf O O Hf O O O Hf O Hf Hf O La O O O O Pr O O La O O O Pr Pr Pr O O La La", "tags": "00001100011011111111101000011110101011010100110101001100111000000000110012211121221212212221111111212211222122122122121112221111221221122122211111111111111111111111", "positions_angstrom": [[4.75, 7.036, 8.475], [2.42, 5.132, 5.729], [0.911, 1.338, 5.994], [9.968, 1.146, 5.225], [8.307, 0.201, 11.772], [7.19, 5.506, 9.14], [4.015, 5.354, 6.107], [6.361, 6.863, 8.685], [9.177, 10.267, 5.658], [10.188, 7.416, 9.632], [5.597, 1.046, 11.648], [8.077, 5.046, 7.827], [1.755, 3.991, 12.591], [4.174, 0.922, 10.826], [6.337, 4.413, 9.907], [9.893, 5.991, 10.402], [2.762, 4.394, 10.229], [10.376, 5.94, 11.954], [4.461, 1.002, 9.244], [1.869, 8.833, 9.557], [1.692, 4.845, 9.118], [4.184, 5.686, 7.715], [3.067, 8.497, 10.632], [8.884, 2.545, 7.94], [4.571, 6.675, 5.318], [6.017, 2.934, 6.082], [1.333, 4.062, 6.322], [6.854, 0.107, 11.012], [7.248, 5.916, 13.481], [6.423, 9.168, 14.489], [3.499, 9.984, 11.211], [9.097, 10.41, 7.298], [0.724, 5.157, 13.15], [2.568, 8.235, 5.338], [2.645, 7.684, 11.962], [8.727, 3.839, 6.966], [0.234, 0.97, 12.46], [7.032, 0.896, 9.571], [7.56, 3.459, 5.877], [2.642, 7.53, 13.599], [10.188, 4.301, 6.329], [8.905, 2.68, 11.845], [1.618, 2.688, 5.488], [0.97, 7.788, 8.69], [1.84, 6.4, 8.69], [9.552, 1.267, 11.368], [4.386, 8.223, 7.414], [1.121, 0.811, 15.406], [6.209, 0.022, 7.334], [9.871, 0.953, 9.791], [0.701, 8.116, 7.156], [10.209, 9.089, 5.137], [0.15, 4.759, 9.672], [3.093, 3.713, 11.662], [6.171, 10.5, 5.703], [0.667, 1.459, 7.593], [8.272, 5.936, 10.381], [4.46, 4.068, 12.353], [4.147, 7.554, 9.887], [5.818, 1.536, 5.242], [7.659, 10.104, 5.128], [1.819, 3.884, 7.844], [4.148, 8.184, 5.792], [5.887, 1.155, 8.443], [1.2, 8.951, 5.852], [4.926, 4.071, 5.689], [9.696, 1.158, 8.184], [5.078, 9.391, 5.202], [10.211, 4.413, 14.174], [7.522, 9.685, 15.549], [1.77, 10.483, 5.863], [5.759, 2.565, 7.652], [4.033, 7.806, 20.019], [4.204, 2.532, 23.448], [0.204, 9.536, 21.86], [6.558, 4.307, 20.014], [3.881, 2.913, 18.005], [5.127, 9.545, 19.788], [6.87, 7.782, 22.345], [3.877, 8.995, 17.654], [4.207, 6.031, 23.447], [3.061, 0.783, 23.87], [9.283, 0.772, 20.02], [5.503, 7.781, 23.817], [4.028, 4.35, 20.053], [0.206, 6.034, 21.859], [5.455, 9.535, 21.861], [6.345, 6.424, 18.061], [0.251, 4.282, 23.814], [7.98, 2.532, 22.056], [7.983, 6.033, 22.054], [2.572, 4.364, 18.617], [6.613, 7.711, 20.243], [3.752, 6.076, 18.071], [7.109, 0.536, 16.429], [5.2, 6.083, 19.713], [9.103, 9.612, 18.127], [1.29, 0.764, 20.068], [8.311, 4.283, 23.867], [10.362, 5.99, 19.731], [5.452, 2.534, 21.861], [3.063, 7.783, 23.869], [1.25, 2.814, 18.124], [1.347, 7.833, 20.239], [0.201, 2.531, 21.857], [9.456, 2.531, 23.444], [3.06, 4.283, 23.872], [8.896, 10.21, 14.858], [5.502, 4.281, 23.817], [9.459, 9.532, 23.448], [6.525, 9.485, 18.414], [9.455, 6.031, 23.445], [0.254, 0.784, 23.817], [7.814, 4.151, 18.406], [1.619, 4.283, 22.344], [2.733, 9.533, 22.057], [6.103, 2.288, 15.966], [5.455, 6.032, 21.86], [9.462, 7.56, 14.39], [9.328, 4.25, 19.894], [1.337, 4.31, 20.234], [8.313, 0.784, 23.872], [4.206, 9.533, 23.446], [6.869, 0.783, 22.346], [4.29, 1.559, 15.457], [0.022, 9.593, 19.705], [7.845, 7.834, 18.536], [2.08, 8.959, 14.205], [2.73, 2.533, 22.059], [2.733, 6.032, 22.057], [5.082, 2.535, 19.696], [5.503, 0.784, 23.819], [1.619, 0.782, 22.342], [2.542, 7.717, 18.611], [1.244, 6.066, 18.235], [7.981, 9.533, 22.064], [1.621, 7.782, 22.343], [1.234, 9.232, 18.005], [8.312, 7.78, 23.871], [0.253, 7.784, 23.816], [6.868, 4.282, 22.343], [8.896, 5.964, 18.03], [7.814, 0.716, 18.605], [10.477, 2.487, 19.692], [9.355, 7.768, 19.9], [9.506, 1.998, 14.257], [6.417, 2.322, 18.167], [4.01, 7.209, 14.358], [6.48, 9.076, 11.102], [4.078, 0.736, 19.541], [2.656, 0.939, 17.588], [3.132, 2.023, 11.449], [1.585, 6.311, 13.905], [2.601, 0.739, 13.795], [6.551, 0.806, 20.24], [7.172, 2.513, 14.322], [8.955, 2.452, 18.146], [0.184, 9.007, 15.698], [5.164, 7.673, 16.208], [6.766, 3.956, 12.148], [7.692, 8.256, 16.42], [7.089, 4.119, 16.484], [7.769, 8.009, 12.737], [8.559, 5.74, 15.346]]}, "structure_after_r2SCAN": {"cell_angstrom": [10.5, 10.5, 29.0], "elements": "Si O Si O O Si Si O Si O O O O Si O Si O O O O Si O Si O O Si Si Si O O O O Si O O Si O O O Si O O O Si O Si O O O O O O O Si Si O O O O O O O Si Si Si O Si O O Si O O O Hf O O O Hf Hf O Hf O O O O O O O O O O Hf O O O Hf O O O Hf O O O O O Hf O O O Hf O Hf O Hf Hf O Hf O O O O O Hf Hf O Hf Hf O O O Hf O Hf Hf O O Hf O O O Hf O Hf Hf O La O O O O Pr O O La O O O Pr Pr Pr O O La La", "tags": "00001100011011111111101000011110101011010100110101001100111000000000110012211121221212212221111111212211222122122122121112221111221221122122211111111111111111111111", "positions_angstrom": [[4.75, 7.036, 8.475], [2.42, 5.132, 5.729], [0.911, 1.338, 5.994], [9.968, 1.146, 5.225], [8.206, 0.146, 11.692], [7.156, 5.49, 9.097], [4.015, 5.354, 6.107], [6.361, 6.863, 8.685], [9.177, 10.267, 5.658], [10.178, 7.412, 9.616], [5.529, 1.105, 11.581], [8.077, 5.046, 7.827], [1.598, 3.846, 12.564], [4.112, 0.886, 10.771], [6.251, 4.4, 9.78], [9.84, 5.969, 10.328], [2.66, 4.405, 10.256], [10.316, 5.829, 11.858], [4.446, 0.929, 9.199], [1.869, 8.881, 9.473], [1.641, 4.849, 9.102], [4.184, 5.686, 7.715], [3.004, 8.482, 10.58], [8.884, 2.545, 7.94], [4.571, 6.675, 5.318], [6.017, 2.934, 6.082], [1.333, 4.062, 6.322], [6.771, 0.173, 10.922], [7.0, 5.835, 13.136], [5.963, 9.32, 14.029], [3.458, 9.947, 11.204], [9.097, 10.41, 7.298], [0.575, 5.04, 13.077], [2.568, 8.235, 5.338], [2.368, 7.676, 11.821], [8.727, 3.839, 6.966], [0.109, 0.941, 12.39], [7.045, 1.037, 9.553], [7.56, 3.459, 5.877], [2.408, 7.45, 13.448], [10.188, 4.301, 6.329], [8.774, 2.638, 11.744], [1.618, 2.688, 5.488], [0.97, 7.788, 8.69], [1.838, 6.404, 8.7], [9.435, 1.23, 11.308], [4.386, 8.223, 7.414], [0.703, 0.788, 15.164], [6.209, 0.022, 7.334], [9.848, 0.901, 9.769], [0.701, 8.116, 7.156], [10.209, 9.089, 5.137], [0.068, 4.756, 9.545], [2.955, 3.636, 11.647], [6.171, 10.5, 5.703], [0.667, 1.459, 7.593], [8.22, 5.947, 10.325], [4.306, 3.968, 12.367], [4.112, 7.522, 9.892], [5.818, 1.536, 5.242], [7.659, 10.104, 5.128], [1.819, 3.884, 7.844], [4.148, 8.184, 5.792], [5.887, 1.155, 8.443], [1.2, 8.951, 5.852], [4.926, 4.071, 5.689], [9.696, 1.158, 8.184], [5.078, 9.391, 5.202], [10.01, 4.363, 14.086], [7.043, 9.8, 15.116], [1.77, 10.483, 5.863], [5.759, 2.565, 7.652], [3.416, 7.925, 19.593], [3.56, 2.679, 22.936], [-0.44, 9.683, 21.347], [5.924, 4.446, 19.526], [3.297, 3.075, 17.519], [4.505, 9.685, 19.264], [6.226, 7.929, 21.833], [3.333, 9.22, 17.354], [3.562, 6.178, 22.934], [2.417, 0.93, 23.357], [8.681, 0.923, 19.522], [4.859, 7.928, 23.305], [3.388, 4.508, 19.562], [-0.438, 6.181, 21.347], [4.81, 9.682, 21.349], [5.767, 6.557, 17.593], [-0.393, 4.429, 23.302], [7.336, 2.679, 21.544], [7.338, 6.179, 21.542], [1.977, 4.521, 18.092], [5.994, 7.857, 19.744], [3.169, 6.251, 17.581], [6.578, 0.635, 15.991], [4.582, 6.224, 19.228], [8.534, 9.734, 17.648], [0.686, 0.916, 19.529], [7.666, 4.429, 23.355], [9.762, 6.118, 19.224], [4.807, 2.68, 21.348], [2.418, 7.93, 23.356], [0.64, 2.981, 17.609], [0.727, 7.956, 19.742], [-0.443, 2.678, 21.344], [8.812, 2.678, 22.932], [2.416, 4.43, 23.36], [8.482, 10.283, 14.557], [4.858, 4.428, 23.305], [8.814, 9.678, 22.935], [5.949, 9.605, 17.92], [8.811, 6.178, 22.932], [-0.39, 0.93, 23.304], [7.194, 4.274, 17.946], [0.975, 4.429, 21.831], [2.088, 9.68, 21.545], [5.607, 2.419, 15.535], [4.81, 6.179, 21.348], [9.071, 7.566, 14.034], [8.703, 4.371, 19.402], [0.714, 4.466, 19.705], [7.668, 0.931, 23.36], [3.562, 9.68, 22.934], [6.225, 0.929, 21.834], [3.809, 1.603, 15.075], [-0.584, 9.731, 19.214], [7.267, 7.962, 18.084], [1.828, 8.826, 14.145], [2.085, 2.68, 21.546], [2.089, 6.178, 21.545], [4.462, 2.689, 19.205], [4.858, 0.931, 23.306], [0.974, 0.929, 21.83], [1.967, 7.859, 18.171], [0.639, 6.235, 17.714], [7.337, 9.68, 21.551], [0.977, 7.929, 21.831], [0.67, 9.362, 17.556], [7.668, 7.926, 23.359], [-0.391, 7.931, 23.303], [6.224, 4.429, 21.831], [8.312, 6.093, 17.582], [7.219, 0.839, 18.121], [9.868, 2.636, 19.17], [8.757, 7.903, 19.435], [9.235, 2.033, 14.177], [5.842, 2.46, 17.685], [3.852, 7.126, 14.011], [6.295, 9.181, 10.789], [3.477, 0.909, 19.128], [2.049, 1.072, 17.218], [3.013, 1.966, 11.325], [1.408, 6.209, 13.83], [2.274, 0.657, 13.525], [5.942, 0.943, 19.728], [6.889, 2.546, 14.041], [8.374, 2.583, 17.603], [-0.254, 9.065, 15.353], [4.707, 7.914, 15.89], [6.58, 3.856, 11.994], [7.151, 8.346, 15.967], [6.507, 4.29, 16.032], [7.405, 7.929, 12.401], [8.237, 5.749, 15.03]]}, "notes_on_the_results": {"known_limit": "Where our DFT code holds a lanthanide's 4f shell in the core, it uses pslibrary's PAW files with an added f projector. That projector was set by agreement with VASP, so a repeat in VASP isn't wholly independent. "}, "run_times": ["melt and quench of 2 cells with the learned potential PET-MAD, 64 runs (164 atoms): 2,612 to 6,873 s each on 4 vCPUs (AMD EPYC, Intel Xeon).", "r²SCAN relaxation in our DFT code, 126 runs (164 atoms): 172 to 1,145 s each on 16 vCPUs (AMD EPYC, Intel Xeon).", "HSE06 single point in our DFT code, 4 runs (164 atoms): 485 to 807 s each on 16 vCPUs (AMD EPYC, Intel Xeon)."]}